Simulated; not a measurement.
{"formula": "Na3Sm2SbTe6", "space_group": "C2/m", "property": "band gap", "method": {"name": "HSE06, without phonons or spin–orbit coupling, but for the values that name the coupling", "program": "our DFT code", "known_error": "In our tests on six semiconductors with 4f electrons in the core, HSE06's gap was narrower than the measured one, mostly an edge of absorption, by 0.35 eV on average and by up to 0.6."}, "notes": ["HSE06's band edges were sought on its k-mesh, at points where the ground state's bands lie at or near their edges, and where its own levels pointed to a narrower gap. So a place that symmetry doesn't fix is usually taken from those bands, and is only rough.", "Real 4f levels can lie within the gap, and absorb light below it.", "Coordinates of k are in the reciprocal axes of the conventional cell.", "The remaining notes are on the crystal's structure and ground state.", "Sm is calculated as trivalent, with its 4f electrons held in the core, so their moment and levels are left out. Its PAW file is pslibrary's, regenerated with an added f projector that was set by agreement with VASP.", "Sm's empty 4f level may really lie below the conduction band, and narrow the gap.", "The ground state's values with spin–orbit coupling are our DFT code's without it, plus the changes that VASP finds in r²SCAN, since our DFT code can't add it with our PAW files that hold 4f electrons in the core."], "caution": "The crystal's structure or ground state is in some doubt; see the notes after the results.", "values": {"band_gap_eV": 2.2, "gap_type": "indirect", "valence_top_at": "near k = (0.18, 0.29, 0.12)", "conduction_bottom_at": "zone-boundary point k = (0, 1, 0)", "least_direct_gap_eV": 2.35, "least_direct_gap_at": "near k = (0.26, 0, 0.31)", "band_gap_with_spin_orbit_eV": 2.09, "least_direct_gap_with_spin_orbit_eV": 2.18}, "structure": {"cell": {"a": 7.714, "b": 13.358, "c": 7.842, "beta": 109.11}, "sites": [["Na", "2a", 0, 0, 0], ["Na", "4g", 0, 0.335, 0], ["Sm", "4h", 0, 0.1668, 0.5], ["Sb", "2d", 0, 0.5, 0.5], ["Te", "4i", 0.2513, 0, 0.7359], ["Te", "8j", 0.2427, 0.3365, 0.7378]], "relaxed_in": "r²SCAN+rVV10", "starting_structure": "a calculated one from the Alexandria database"}, "ground_state": {"method": "r²SCAN+rVV10", "program": "our DFT code", "energy_above_hull_meV_per_atom": 6, "band_gap_eV": 1.9, "band_gap_with_spin_orbit_eV": 1.78, "magnetic_order_without_4f_moments": "none"}, "notes_on_the_results": {"notes": ["The gap with spin–orbit coupling is HSE06's, less the 0.11 eV that the coupling takes from the gap in VASP's r²SCAN on this structure. That is only an estimate, and may be too wide, since VASP's band edges weren't searched for. The least direct gap with it is estimated in the same way. The coupling can't be added in our DFT code, since our PAW files with 4f electrons in the core are only scalar-relativistic.", "The remaining notes are on the crystal's structure and ground state.", "The ground state's band edges weren't searched for again with spin–orbit coupling, so its gap with that may be too wide."]}, "run_times": {"this_property": ["Our DFT code, HSE06 single point with band energies (12 atoms, 3×3×3 k-mesh, bands at 9 k-points): 5.2 min on 16 vCPUs (Intel Xeon)."]}}